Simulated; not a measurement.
{"formula": "CsPaCl6", "space_group": "F-43m", "property": "band gap", "method": {"name": "HSE06, without phonons or spin–orbit coupling, but for the values that name the coupling", "program": "dft", "known_error": "In our three tests on gaps that end in an empty f level, HSE06 without spin–orbit coupling lay 0 to 1.1 eV above the measured optical gap."}, "notes": ["The change that spin–orbit coupling makes to the gap is from HSE06 made self-consistent with it.", "The remaining notes are on the crystal's structure and ground state.", "Few compounds of Pa have been made, so a missing competing phase is likelier than usual."], "caution": "The crystal's structure or ground state is in some doubt; see the notes after the results.", "structure": {"cell": {"a": 10.413}, "sites": [["Cs", "4a", 0, 0, 0], ["Pa", "4c", 0.25, 0.25, 0.25], ["Cl", "24g", 0.005, 0.25, 0.25]], "relaxed_in": "r²SCAN+rVV10", "starting_structure": "a calculated one, made by putting other elements into a structure from the Materials Project or the Crystallography Open Database and relaxing it with the learned potential PET-OMat"}, "values": {"band_gap_eV": 4.3, "gap_type": "direct", "valence_top_at": "Γ", "conduction_bottom_at": "Γ", "least_direct_gap_eV": 4.3, "band_gap_with_spin_orbit_eV": 4.12, "least_direct_gap_with_spin_orbit_eV": 4.12}, "ground_state": {"method": "r²SCAN+rVV10", "program": "dft", "energy_above_hull_meV_per_atom": 36, "band_gap_eV": 2.96, "band_gap_with_spin_orbit_eV": 2.81, "magnetic_order": "none"}, "notes_on_the_results": {"notes": ["The remaining notes are on the crystal's structure and ground state.", "The crystal lies 36 meV per atom above another structure of this formula, one built by analogy with a form of CsTaCl₆, in space group C2/c."]}, "run_times": {"this_property": ["HSE06 single point with band energies, 2 runs (8 atoms): 10 s (16 k-points, bands at 1 k-point) and 20 s (3×3×3 k-mesh, bands at 3 k-points) on 16 vCPUs (AMD EPYC).", "HSE06+SOC single point with band energies (8 atoms, 16 k-points, bands at 1 k-point): 84 s on 16 vCPUs (Intel Xeon).", "Together these used 30 vCPU-minutes."]}}